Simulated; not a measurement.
{"formula": "MnPt5", "space_group": "P-62m", "property": "magnetic ground state among collinear orders", "method": {"name": "r²SCAN", "program": "dft", "known_error": "On metals of V to Ni other than oxides and halides in our tests, it told rightly whether a magnet has a net moment or is an antiferromagnet in 82 of 96, made strong magnets' net moments 14% too large on average, and gave moments to 13 of 22 that have no magnetic order. Its competing phases and elements may have used any of our builds. Put on one zero, their energies agreed within 0.13 meV per atom in nine of ten, but about one magnetic run in fifty ended in another state."}, "notes": ["The moments are spins alone, and a site's is that within a sphere whose radius is about 0.4 of its atom's shortest bond.", "A label such as Pt1 counts that element's sites, in the structure's order.", "The values with spin–orbit coupling rest on a further run, with no atom moved and the spins started along c. All the others leave it out.", "Plain r²SCAN's moments in the antiferromagnetic metals that we tested were about right where the measured ones are large, but 1 to 2 μB too high where those are about 2 μB or less. Plain r²SCAN also gives moments, small or large, to many metals that have no magnetic order."], "caution": "Some of these results are doubtful; see the notes after them.", "structure": {"cell": {"a": 4.799, "c": 4.578}, "sites": [["Mn", "1a", 0, 0, 0], ["Pt", "2c", "1/3", "2/3", 0], ["Pt", "3g", 0.337, 0, 0.5]], "relaxed_in": "r²SCAN", "starting_structure": "a calculated one from the Alexandria database"}, "values": {"magnetic_order": "antiferromagnetic", "kind_of_order_is_decided_in_this_method": true, "net_moment_μB_per_formula_unit": 0.0, "site_moments_μB": {"Mn": [4.11, -4.11], "Pt1": [0.05, -0.05], "Pt2": [0.07, -0.07]}, "with_spin_orbit": {"sizes_of_spin_moments_μB": {"Mn": 4.1}}, "without_it_on_the_same_k_points": {"sizes_of_spin_moments_μB": {"Mn": 4.12}}, "list_of_orders": [{"order": "the ground state's order (spins opposed in none of the Mn–Mn pairs at 4.57 Å and 2/3 at 4.81 Å)", "energy_meV_per_magnetic_atom": -9.1}, {"order": "spins opposed in all of the Mn–Mn pairs at 4.57 Å and none at 4.81 Å", "energy_meV_per_magnetic_atom": -3.2}, {"order": "spins opposed in all of the Mn–Mn pairs at 4.57 Å and 2/3 at 4.81 Å", "energy_meV_per_magnetic_atom": -1.3}, {"order": "parallel spins", "energy_meV_per_magnetic_atom": 0}]}, "ground_state": {"method": "r²SCAN", "program": "dft", "energy_above_hull_meV_per_atom": 101}, "notes_on_the_results": {"notes": ["By their coarse meshes of k-points, the list's energies can be several meV off.", "The crystal lies 101 meV per atom above another structure of this formula, one from Alexandria in space group Cmmm.", "Spins are parallel out to 4.58 Å, and opposed in 2/3 of the Mn–Mn pairs at 4.80 Å and in 2/3 at 6.63 Å. The spins form alternating (100) layers, 4.2 Å apart.", "This is the lowest state found from four collinear starts. The list's distances and energies, per Mn, are from rougher runs with fewer k-points, on the structure relaxed from parallel spins. With the two compared states relaxed and with the full k-points, this state lies 12.9 meV per Mn below parallel spins.", "In its magnetic order, a distortion strains the crystal by up to 0.3%, which is averaged out in the structure that is given."]}}